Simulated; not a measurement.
{"fragment": "SiFI2", "formula": "SiFI2", "face": "MnP-type RhSi(011)", "about": "Part of a network of reactions for the thermal atomic layer deposition of RhSi on itself. The slab was cut from the crystal at rev-vdW-DF2's lattice (a = 5.570, b = 3.107, c = 6.393 Å), and is 7.0 Å thick, with its lowest 50% of atoms held and Si outermost. In rev-vdW-DF2 it had the lowest surface energy of 38 endings of 9 low-index faces that aren't polar, each in its smallest cell, at chemical potentials midway between those of the film's equilibria with its two neighbouring solids. In rev-vdW-DF2's tests of this slab with Cl, CO and an adatom, a finer k-mesh than the energies' moved an energy of adsorption by up to 0.02 eV (1.2%), and more held layers by 0.05 eV (3.8%), where the percentages are of those energies' mean size. The film is taken to be this form of the crystal, though it may grow in another, or be amorphous.", "method": "Plane-wave PAW DFT. rev-vdW-DF2 made the structures and vibrations, from starts that learned potentials proposed, and r²SCAN+rVV10, optB88-vdW and RPBE are single points on those structures. optB88-vdW is close kin to rev-vdW-DF2, so their agreement shows little, and RPBE has no dispersion, so it binds large fragments too weakly. A star marks what is adsorbed. Each fragment is alone in its cell on a clean face, where a film that grows is crowded and rough. Energies are electronic, with no zero-point energy unless they say so. The slab is Rh48Si48, with its lowest 48 atoms held, in a cell of 1.58 nm² by 22.5 Å, with a dipole correction. Its k-mesh is 2×2 shifted for structures and 2×2 shifted for energies, which are extrapolated from a Gaussian smearing of 0.2 eV. Each energy had a search for lower electronic states. rev-vdW-DF2's also tested for a magnet, and the other methods have spin only where it found one. Free molecules and solids were relaxed in rev-vdW-DF2 too, in cells and meshes of their own, and each method has one cutoff for them and the slab. Atoms count as bonded within 1.22 times the sum of their covalent radii plus 0.1 Å, and hollows of different stacking aren't told apart. Wavenumbers are with the slab held still, so by the reduced mass the stretch of a bond to one of its atoms is too low, by up to about half where that atom is much the lighter.", "search": "The learned potential PET-MAD relaxed 112 starts, which were made by docking it at random sites. It then tried 64 changes to the lowest. Another learned potential relaxed 144 more starts. DFT relaxed 6 of the proposed structures. Its state came from none of those searches' starts, but from a second search or a saddle's descent.", "known_errors": ["Against 9 binding energies of H, O and small molecules on Ru, Rh and Ir, derived from measurements, the mean absolute error was 0.33 eV (29% of the mean size) in rev-vdW-DF2, 0.49 (43%) in r²SCAN+rVV10, 0.33 (29%) in optB88-vdW and 0.29 (25%) in RPBE. In rev-vdW-DF2, all of them were too strong. RPBE's error is mostly that of NH₃ and two alkanes, which it binds too weakly or not at all. In rev-vdW-DF2, 7 differences between them of over 0.2 eV (0.61 on average) were 25% off, and 100% had the right sign. So rev-vdW-DF2 missed our pass mark (0.2 eV and 25%, with differences under 50% off and 85% right in sign). Trends between faces are barely tested. No measured case had a halogen, a precursor or a large ligand, or was on Mo or a compound.", "A random 75 early fragments were searched again, about three times as hard and from another seed. In rev-vdW-DF2 that found a state over 0.1 eV lower (3% of a mean formation energy) in 6 of them, by at most 0.8 eV. The larger ones among them had had about 50 to 65 starts on PET-MAD, where later ones have 112."], "first_starts_that_became_something_else_on_PET-MAD": {"SiFI* + I*": 25, "SiI* + F* + I*": 3, "SiI2* + F*": 2}, "formation_energy_eV": {"reaction": "HF(g) + SiH4(g) + 2 HI(g) → SiFI2* + 3.5 H2(g)", "rev-vdW-DF2": -4.23, "r²SCAN+rVV10": -4.41, "optB88-vdW": -4.31, "RPBE": -2.96, "range": "1.45 eV, 36% of their mean size (0.18 eV without RPBE)", "signs": "agree"}, "in_rev-vdW-DF2": {"bonded": "Si to 1 Rh; I to 1 Si (×2)", "bonds_to_the_slab_Å": {"Si2–Rh(s)": [2.27], "I3–Si(s)": [2.75], "I4–Si(s)": [2.84]}, "own_bonds_Å": {"F1–Si2": 1.62, "Si2–I3": 2.79, "Si2–I4": 2.65}, "bader_charge_e": -0.04, "bader_charges_e": {"F1": -0.86, "Si2": 1.51, "I3": -0.36, "I4": -0.33}, "work_function_eV": {"clean": 4.84, "with_it": 4.87}, "d_band_centre_of_the_bonded_atoms_when_clean_eV": -2.07, "largest_move_of_a_slab_atom_Å": 0.19, "wavenumbers_cm-1": "23 33 35 54 64 86 125 160 170 211 349 813", "poses_and_their_eV_above_it_on_the_structures_mesh": [["Si to 1 Rh; I to 1 Si (×2)", 0.0], ["Si to 2 Rh; I to 1 Rh (×2)", 0.09]], "structure_Å": "F1 0.00 0.00 2.68; Si2 -0.49 -1.15 1.66; I3 0.77 -3.30 2.91; I4 -2.92 -1.48 2.66; Rh(s) 0.20 -1.39 -0.49; Si(s) 0.98 -3.58 0.19; Si(s) -3.73 -0.59 0.09"}, "doubts": ["Some of these results are doubtful; see the notes after them."], "notes_on_the_results": {"doubts": ["In DFT 3 of its 6 starts didn't stay whole, and the lowest of those became SiFI* + I*, so this minimum may be a high and short-lived one, whose energy is no guide to how strongly the face binds it."]}, "run_times": ["a search for a fragment's poses with the learned potential PET-MAD (100 atoms): 668 s on 16 vCPUs (Intel Xeon).", "relaxations with a learned potential, and not DFT (100 atoms): 19 s on one shared H100.", "rev-vdW-DF2 relaxation of a slab, 7 runs (96 to 100 atoms): 34 to 505 s each on 16 vCPUs (AMD EPYC, Intel Xeon).", "rev-vdW-DF2 single point on a slab, with a search for lower electronic states, 4 runs (96 to 100 atoms): 20 to 750 s each on 16 vCPUs (AMD EPYC, Intel Xeon).", "r²SCAN+rVV10 single point on a slab, with a search for lower electronic states, 2 runs (96 to 100 atoms): 98 to 278 s each on 16 vCPUs (AMD EPYC).", "optB88-vdW single point on a slab, with a search for lower electronic states, 2 runs (96 to 100 atoms): 34 to 88 s each on 16 vCPUs (AMD EPYC, Intel Xeon).", "RPBE single point on a slab, with a search for lower electronic states, 2 runs (96 to 100 atoms): 19 to 33 s each on 16 vCPUs (AMD EPYC).", "rev-vdW-DF2 force constants of an adsorbate by finite differences in the DFT code (100 atoms): 927 s on 16 vCPUs (Intel Xeon)."]}